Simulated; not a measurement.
{"formula": "RbAgTcCl6", "space_group": "P-31c", "property": "magnetic ground state among collinear orders", "method": {"name": "r²SCAN+rVV10", "program": "dft", "known_error": "On insulators without a U in our tests, it told rightly whether a magnet has a net moment or is an antiferromagnet in 124 of 135, missed measured ordered moments by 0.4 μB on average, and gave an order to 9 of 22 that really have none. Its competing phases and elements may have used any of our builds. Put on one zero, their energies agreed within 0.13 meV per atom in nine of ten, but about one magnetic run in fifty ended in another state."}, "notes": ["The moments are spins alone, and a site's is that within a sphere whose radius is about 0.4 of its atom's shortest bond. That holds only a third to three quarters of a 4d or 5d ion's spin.", "Without a U, the gap in r²SCAN+rVV10 of a compound with moments on an open d shell can be several times too narrow.", "The nearest spins form triangles, whose three spins can't all be opposed. So a non-collinear order, which this search leaves out, may be lower."], "caution": "Some of these results are doubtful; see the notes after them.", "values": {"magnetic_order": "antiferromagnetic", "kind_of_order_is_decided_in_this_method": true, "net_moment_μB_per_formula_unit": 0.0, "site_moments_μB": {"Tc": [2.04, -2.04], "Cl": [0.04, -0.04]}, "list_of_orders": [{"order": "the ground state's order (spins opposed in 2/3 of the Tc–Tc pairs at 6.76 Å and 1/3 at 7.81 Å)", "energy_meV_per_magnetic_atom": -5.9}, {"order": "spins opposed in 2/3 of the Tc–Tc pairs at 6.76 Å and 2/3 at 7.81 Å", "energy_meV_per_magnetic_atom": -5.8}, {"order": "spins opposed in 2/3 of the Tc–Tc pairs at 6.76 Å and half at 7.81 Å", "energy_meV_per_magnetic_atom": -5.7}, {"order": "spins opposed in none of the Tc–Tc pairs at 6.76 Å and all at 7.81 Å", "energy_meV_per_magnetic_atom": -0.6}, {"order": "parallel spins", "energy_meV_per_magnetic_atom": 0}]}, "structure": {"cell": {"a": 6.756, "c": 13.534}, "sites": [["Rb", "2b", 0, 0, 0], ["Ag", "2c", "1/3", "2/3", 0.25], ["Tc", "2d", "2/3", "1/3", 0.25], ["Cl", "12i", 0.0408, 0.3904, 0.6485]], "relaxed_in": "r²SCAN+rVV10", "starting_structure": "a calculated one from the Alexandria database"}, "ground_state": {"method": "r²SCAN+rVV10", "program": "dft", "energy_above_hull_meV_per_atom": 69}, "notes_on_the_results": {"notes": ["By their coarse meshes of k-points, the list's energies can be several meV off.", "Spins are opposed in 2/3 of the Tc–Tc pairs at 6.76 Å and in 1/3 at 7.81 Å. The spins form (100) layers 1.9 to 3.9 Å apart, two up and two down. With its spins parallel, the net moment is 3.00 μB per formula unit, which counts the spin outside the spheres too.", "This is the lowest state found from seven collinear starts. The list's distances and energies, per Tc, are from rougher runs with fewer k-points, on the structure relaxed from parallel spins. With the full k-points, and relaxed only where that promised a gain, this state lies 5.7 meV per Tc below parallel spins. Relaxing this order promised next to no gain, so its structure is the one to which the parallel start relaxed. The list leaves out further states, from −0.2 up."]}}